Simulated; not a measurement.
{"formula": "C15H16F3NO4", "space_group": "P-1", "property": "Bader charges", "method": {"name": "r²SCAN+rVV10, with Bader's analysis of the density", "program": "our DFT code", "known_error": "In our tests on over 100 crystals, our DFT code's and VASP's mean charges of an element differed by 0.01 e in the median, and by about 0.3 e at most, in perchlorates, where our DFT code's match a calculation with all the electrons."}, "notes": ["Sites are numbered by element in the order of the structure's list, and are given only where an element's atoms differ by 0.05 e or more.", "A Bader charge is not an oxidation state: in a salt it's usually smaller, and in an alloy it also counts how the atoms share the space.", "Our own script averages the atoms' charges, and gives any maximum of the density on a bond between two like atoms of a non-metal or metalloid to those atoms.", "The remaining notes are on the crystal's structure and ground state.", "In a crystal of molecules, the gap in r²SCAN+rVV10 was typically 35 to 45% narrower than by G₀W₀ in our tests."], "values": {"mean_charges_e": {"C": 0.46, "H": 0.08, "O": -1.19, "N": -1.36, "F": -0.68}, "charges_of_unlike_sites_e": {"C1": 0.0, "C2": 0.43, "C3": 0.0, "C4": -0.02, "C5": -0.01, "C6": 1.62, "C7": 0.45, "C8": 1.59, "C9": 0.0, "C10": 0.03, "C11": 0.0, "C12": -0.01, "C13": 0.41, "C14": 1.81, "C15": 0.53, "H1": 0.07, "H2": 0.02, "H3": 0.09, "H4": 0.03, "H5": 0.05, "H6": 0.05, "H7": 0.02, "H8": 0.1, "H9": 0.04, "H10": 0.02, "H11": 0.08, "H12": 0.03, "H13": 0.05, "H14": 0.51, "H15": 0.13, "H16": 0.01, "O1": -1.23, "O2": -1.14, "O3": -1.24, "O4": -1.15}, "mean_basin_volumes_Å3": {"C": 8.5, "H": 6.2, "O": 15.0, "N": 12.8, "F": 15.6}}, "structure": {"cell": {"a": 7.454, "b": 10.017, "c": 10.353, "alpha": 94.14, "beta": 109.81, "gamma": 98.08}, "sites": [["C", "2i", 0.0664, 0.1724, 0.0616], ["C", "2i", 0.1181, 0.3248, 0.0756], ["C", "2i", 0.1081, 0.8711, 0.4448], ["C", "2i", 0.136, 0.9696, 0.3625], ["C", "2i", 0.2068, 0.8965, 0.5866], ["C", "2i", 0.2329, 0.4845, 0.498], ["C", "2i", 0.2483, 0.4901, 0.7323], ["C", "2i", 0.253, 0.5067, 0.257], ["C", "2i", 0.2629, 0.091, 0.4196], ["C", "2i", 0.3028, 0.5588, 0.4021], ["C", "2i", 0.3361, 0.0175, 0.6457], ["C", "2i", 0.3035, 0.5989, 0.8538], ["C", "2i", 0.368, 0.1155, 0.5614], ["C", "2i", 0.4304, 0.0454, 0.7996], ["C", "2i", 0.4251, 0.6823, 0.4532], ["H", "2i", -0.0044, 0.3705, 0.0175], ["H", "2i", -0.0123, 0.8683, 0.0476], ["H", "2i", 0.0065, 0.777, 0.4021], ["H", "2i", 0.0474, 0.8583, 0.8969], ["H", "2i", 0.054, 0.9539, 0.2524], ["H", "2i", 0.0922, 0.4548, 0.688], ["H", "2i", 0.1925, 0.1273, 0.1139], ["H", "2i", 0.1804, 0.8215, 0.6512], ["H", "2i", 0.2383, 0.3567, 0.0408], ["H", "2i", 0.2213, 0.6808, 0.8255], ["H", "2i", 0.273, 0.1695, 0.3547], ["H", "2i", 0.3197, 0.4026, 0.7599], ["H", "2i", 0.2739, 0.5575, 0.9405], ["H", "2i", 0.4451, 0.7336, 0.2765], ["H", "2i", 0.4663, 0.7168, 0.5622], ["H", "2i", 0.4576, 0.6416, 0.8889], ["O", "2i", 0.1176, 0.3785, 0.4676], ["O", "2i", 0.1748, 0.3751, 0.2213], ["O", "2i", 0.2845, 0.5781, 0.1722], ["O", "2i", 0.3119, 0.5495, 0.6288], ["N", "2i", 0.501, 0.236, 0.6193], ["F", "2i", 0.3905, 0.9392, 0.863], ["F", "2i", 0.3708, 0.1524, 0.8525], ["F", "2i", 0.3742, 0.9211, 0.1573]], "relaxed_in": "r²SCAN+rVV10", "starting_structure": "a measured one from the Crystallography Open Database"}, "ground_state": {"method": "r²SCAN+rVV10", "program": "our DFT code", "energy_above_hull_meV_per_atom": 239, "magnetic_order": "none"}, "notes_on_the_results": {"notes": ["The basins leave out 3% of the cell, where the density is under 0.001 electrons per bohr³.", "The remaining notes are on the crystal's structure and ground state.", "Its volume ends 7% smaller than in the measured structure from which it began. The calculation leaves out thermal and zero-point expansion."]}, "run_times": {"this_property": ["Our DFT code, r²SCAN+rVV10 single point with Bader charges (78 atoms, 60 k-points): 36 s on 16 vCPUs (AMD EPYC)."]}}